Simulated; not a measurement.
{"formula": "Y4PtAsTe2", "space_group": "P2/m", "property": "optical response and colour of a metal", "method": {"name": "r²SCAN+rVV10", "program": "dft", "known_error": "In our tests on 21 metals, its reflectance near 633 nm missed the measured one by 4 percentage points in the median, but by 19 to 28 in copper, TiN and AuAl₂, and in an earlier test by 38 in VN."}, "notes": ["The spectrum is that of independent particles, without local fields or spin–orbit coupling. The free electrons' damping isn't calculated, but taken as 0.1 eV. The transitions between bands are smeared by 0.1 eV, and their lifetimes, which would smooth peaks and dips, are left out.", "A reflectance is a flat surface's at normal incidence, and the colour is that of its mirror reflection in daylight. They and ε are means over polarisations. The film is free-standing and has that mean ε, and the sunlight is AM1.5G. The sphere is far smaller than the wavelength, and a value for a range is a mean over photon energy. The dip is the lowest clear local minimum from 390 to 750 nm, and its place is only rough.", "The lowest plasmon is taken as the first energy at which ε₁ rises through zero with an ε₂ under 2, or under 5 if that zero is sharp. The strongest peak of energy loss can lie far higher. Over 8 eV ε₁ often grazes zero, so the plasmon can be many eV wide, and another zero could have counted. Its energy hasn't been tested against measurement."], "values": {"unscreened_plasma_energy_of_free_electrons_eV": 2.69, "least_unscreened_plasma_energy_over_polarisations_eV": 2.3, "polarisation_of_plasmon_and_onset": "in the direction in which the crystal conducts best", "lowest_plasmon_eV": 14.95, "interband_onset_eV": null, "reflectance_percent": {"450 nm": 35, "550 nm": 30, "633 nm": 24, "650 nm": 23}, "permittivity_at_633_nm": {"ε1": 7.3, "ε2": 3.2}, "dip_in_reflectance": {"wavelength_nm": 710, "reflectance_percent": 19}, "interband_ε2": {"0.5 eV": 37, "0.75 eV": 21, "1 eV": 7.9, "1.25 eV": 4.9, "1.5 eV": 4.0, "2 eV": 3.3, "3 eV": 11, "5 eV": 10}, "colour_CIELAB": {"L*": 61, "a*": -3, "b*": -9, "C*": 9}, "sunlight_absorbed_by_an_opaque_piece_percent": 62, "daylight_through_a_10_nm_film_percent": 56, "width_of_hyperbolic_range_eV": 0.0, "absorption_of_a_small_sphere_in_water_um2_per_um3": {"400 to 700 nm": 8.5, "700 to 1350 nm": 14}, "mean_interband_ε2_from_800_to_2500_nm": 13}, "structure": {"cell": {"a": 7.34, "b": 4.16, "c": 7.459, "beta": 109.2}, "sites": [["Y", "2m", 0.2586, 0, 0.78], ["Y", "2n", 0.2291, 0.5, 0.2108], ["Pt", "1a", 0, 0, 0], ["As", "1e", 0.5, 0.5, 0], ["Te", "1f", 0, 0.5, 0.5], ["Te", "1g", 0.5, 0, 0.5]], "relaxed_in": "r²SCAN+rVV10", "starting_structure": "a calculated one from the Alexandria database"}, "ground_state": {"method": "r²SCAN+rVV10", "program": "dft", "energy_above_hull_meV_per_atom": 64, "magnetic_order": "none"}, "notes_on_the_results": {"notes": ["The free electrons' plasma energy is 2.69 eV (3.0 at 54° from a, 2.7 along b and 2.3 at 35° from c). The plasmon is given for light polarised in the direction in which the crystal conducts best. That polarisation's ε₁ first rises through zero at 1.39 eV, but with an ε₂ of 2.9 that is too damped to count as a plasmon. With such a loss a zero counts only if its width is under a fifth of its energy, and this one's width is 0.31 eV. The lowest zero that is sharp, or has little loss, is the plasmon at 14.95 eV.", "Up to 8 eV, the mean ε₂ of the transitions between bands has a local peak of 12 at 3.7 eV. For light polarised in the direction in which the crystal conducts best, the ε₂ of the transitions between bands is already over 1 at 0.3 eV, the lowest energy that is looked at, so no onset is given. A clear window, in which it stays under 1 just above the plasmon, is looked for only where the plasmon lies under 5 eV.", "At 633 nm, depending on the polarisation, the reflectance runs from 22 to 26%, a contrast of 4 points.", "Between 0.5 and 5 eV, a small sphere of it in water absorbs with its most prominent peak at 1.25 eV, where its cross-section for each volume is 21 μm² per μm³ and ε is −3.0 + 3.4i for the polarisation that absorbs most. By 5 eV that cross-section has risen further, to 41. The sphere's plasmon needs ε₁ near −3.5 and a small ε₂.", "From 5.23 eV to 5.73 eV, ε₁ is negative for one polarisation and positive for another, and that is the widest of several such stretches. But to count as hyperbolic it has to be larger in size than ε₂ in both, and no such range is 0.05 eV wide. Within that stretch it comes nearest at 5.60 eV, where ε is −1.0 + 8.3i along b and 1.3 + 10i at 40° from c."]}, "run_times": {"this_property": ["r²SCAN+rVV10 single point with independent-particle optics (8 atoms, 294 k-points, 147-point k-mesh for the optics, 141 bands, k·p interpolation between the k-points): 32 s on 16 vCPUs (AMD EPYC)."]}}